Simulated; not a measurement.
{"formula": "ZnAlBS4", "space_group": "I-4", "property": "Seebeck coefficient against doping and temperature", "of": {"carriers": "electrons"}, "method": {"name": "Boltzmann equation at a constant relaxation time, on HSE06's bands with spin–orbit coupling, as our own script fitted them to its levels and r²SCAN's", "program": "The DFT code and BoltzTraP2 26.3.1", "known_error": "In our only tests with gaps over 1 eV in r²SCAN, on three oxides and TiCoSb, whose gaps reach 2.2 eV, it fell short of all 14 measured coefficients, typically by a third."}, "notes": ["BoltzTraP2 interpolated the bands from 397 k-points that symmetry leaves distinct, and misses further points near the edges by about 1 meV.", "Each mass is that of one parabolic band with as many electrons and the same conductivity or Seebeck coefficient.", "The values without an axis are for grains of all orientations side by side.", "While one sign of carrier conducts, the coefficient depends on how the relaxation time changes with energy, and not on its length. The second set of values has scattering in proportion to the density of states, which in doped crystals missed measurements by more, nearly always falling short, and sometimes had the wrong sign.", "Doping only moves the Fermi level in the static crystal's bands, which is crude at 10²¹ per cm³. Phonon drag and polarons are left out, and whether the crystal can be so doped or so heated isn't calculated.", "The remaining notes are on the crystal's structure and ground state.", "The gap in r²SCAN is typically 20 to 30% too narrow, by our tests."], "structure": {"cell": {"a": 5.352, "c": 9.155}, "sites": [["Zn", "2a", 0, 0, 0], ["Al", "2b", 0, 0, 0.5], ["B", "2c", 0, 0.5, 0.25], ["S", "8g", 0.213, 0.2765, 0.36]], "relaxed_in": "r²SCAN", "starting_structure": "a calculated one, made by putting other elements into a structure from the Materials Project or the Crystallography Open Database and relaxing it with the learned potential PET-OMat"}, "values": {"net_doping_per_cm3": [1e+18, 1e+19, 1e+20, 1e+21], "seebeck_coefficient_microvolt_per_K": {"300 K": [-406, -216, -88, -43], "600 K": [-532, -339, -183, -83], "900 K": [-627, -431, -253, -117]}, "seebeck_coefficient_with_scattering_by_density_of_states_microvolt_per_K": {"300 K": [-354, -169, -21, -30], "600 K": [-442, -247, -73, -39], "900 K": [-507, -310, -128, -47]}, "seebeck_coefficient_by_axis_microvolt_per_K": {"a": {"300 K": [-402, -212, -83, -45], "600 K": [-525, -331, -176, -87], "900 K": [-623, -427, -251, -127]}, "c": {"300 K": [-413, -223, -96, -41], "600 K": [-545, -352, -194, -76], "900 K": [-634, -438, -256, -102]}}, "conductivity_over_relaxation_time_1e18_per_ohm_m_s": {"300 K": [0.056, 0.56, 5.3, 38], "600 K": [0.052, 0.52, 4.8, 37], "900 K": [0.046, 0.46, 4.4, 36]}, "conductivity_over_relaxation_time_by_axis_1e18_per_ohm_m_s": {"a": {"300 K": [0.057, 0.56, 5.1, 33], "600 K": [0.051, 0.5, 4.5, 33], "900 K": [0.043, 0.43, 4.0, 33]}, "c": {"300 K": [0.055, 0.56, 5.8, 48], "600 K": [0.056, 0.56, 5.5, 45], "900 K": [0.052, 0.52, 5.0, 42]}}, "fermi_level_above_the_conduction_band_bottom_eV": {"300 K": [-0.06, 0.01, 0.14, 0.35], "600 K": [-0.17, -0.05, 0.1, 0.34], "900 K": [-0.33, -0.15, 0.05, 0.32]}, "conductivity_mass_in_electron_masses": {"300 K": [0.5, 0.5, 0.53, 0.75], "600 K": [0.54, 0.54, 0.58, 0.76], "900 K": [0.61, 0.61, 0.64, 0.78]}, "seebeck_mass_in_electron_masses": {"300 K": [0.51, 0.51, 0.67, 1.4], "600 K": [0.67, 0.69, 0.89, 1.4], "900 K": [0.94, 0.95, 1.1, 1.5]}, "highest_power_factor_over_relaxation_time_1e10_W_per_m_K2_s": {"300 K": 9.3, "600 K": 27, "900 K": 50}, "doping_at_that_power_factor_per_cm3": {"300 K": 4e+20, "600 K": 6e+20, "900 K": 9e+20}, "seebeck_coefficient_at_that_power_factor_microvolt_per_K": {"300 K": -72, "600 K": -106, "900 K": -123}, "with_a_coefficient_of_at_least_100_microvolt_per_K": {"highest_power_factor_over_relaxation_time_1e10_W_per_m_K2_s": {"300 K": 3.4}, "doping_at_that_power_factor_per_cm3": {"300 K": 6e+19}, "seebeck_coefficient_at_that_power_factor_microvolt_per_K": {"300 K": -101}}, "gap_of_these_bands_eV": 4.08}, "ground_state": {"method": "r²SCAN", "program": "dft", "energy_above_hull_meV_per_atom": 28, "magnetic_order": "none"}, "notes_on_the_results": {"notes": ["The bands are r²SCAN's, corrected by a fit to HSE06's own levels at 62 k-points. Near the edges the fit misses a point that is left out of it by about 3 meV, on average.", "The bands have a gap of 4.08 eV, against a gap of 3.45 eV in r²SCAN with spin–orbit coupling.", "Within 0.3 eV of their bottom, the conduction bands have minima at Γ (one valley), at a point near k = (0.17, 0, 1) (4 valleys, 0.20 eV higher) and at Γ (one valley, 0.29 eV higher). Here k is in the reciprocal axes of the conventional cell. Valleys with a barrier of under 15 meV between them count as one.", "The highest power factor is sought among the dopings of 10¹⁷ to 10²¹ per cm³ that give the coefficient the carriers' own sign, and leave the Fermi level within 0.5 eV of the gap. At 300 K its coefficient is under 100 μV/K in size, so the carriers' own conduction of heat would leave a poor thermoelectric."]}, "run_times": {"this_property": ["r²SCAN+SOC single point with band energies, 4 runs (7 atoms, 75 k-points): from 8 s (bands at 48 k-points) to 35 s (bands at 261 k-points) on 16 vCPUs (Intel Xeon), summing to 68 s.", "r²SCAN+SOC single point with band energies, 2 runs (7 atoms, 75 k-points, bands at 14 k-points): 18 to 20 s each on 4 vCPUs (Intel Xeon).", "Gaussian-process model of a hybrid's correction to the bands, 3 runs: 2 to 4 s each on 4 vCPUs (Intel Xeon), summing to 10 s.", "HSE06+SOC single point with band energies, 2 runs (7 atoms, 4×4×4 k-mesh, light settings): 56 s (bands at 28 k-points) and 80 s (bands at 20 k-points) on 16 vCPUs (Intel Xeon).", "BoltzTraP2, band interpolation and Boltzmann transport (7 atoms, 16 bands, 397 irreducible k-points): 8 s on 4 vCPUs (Intel Xeon).", "BoltzTraP2, band interpolation and search for valleys (7 atoms, 16 bands, 397 irreducible k-points): 4 s on 4 vCPUs (Intel Xeon).", "Together these used 58 vCPU-minutes."]}}